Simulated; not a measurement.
{"formula": "TlAsI4", "space_group": "C2/c", "property": "Bader charges", "method": {"name": "r²SCAN+rVV10, with Bader's analysis of the density", "program": "our DFT code", "known_error": "In our tests on over 100 crystals, our DFT code's and VASP's mean charges of an element differed by 0.01 e in the median, and by about 0.3 e at most, in perchlorates, where our DFT code's match a calculation with all the electrons."}, "notes": ["Sites are numbered by element in the order of the structure's list, and are given only where an element's atoms differ by 0.05 e or more.", "A Bader charge is not an oxidation state: in a salt it's usually smaller, and in an alloy it also counts how the atoms share the space.", "Our own script averages the atoms' charges, and gives any maximum of the density on a bond between two like atoms of a non-metal or metalloid to those atoms.", "The values leave out spin–orbit coupling.", "The remaining notes are on the crystal's structure and ground state.", "Without spin–orbit coupling, the gap in r²SCAN+rVV10 of a halide of Tl or Pb is typically about 10% too narrow.", "With spin–orbit coupling a gap in r²SCAN+rVV10 is usually too narrow, so it needn't be nearer the real one than the gap without."], "values": {"mean_charges_e": {"Tl": 0.62, "As": 0.66, "I": -0.32}, "charges_of_unlike_sites_e": {"I1": -0.28, "I2": -0.36}, "mean_basin_volumes_Å3": {"Tl": 34.1, "As": 18.6, "I": 46.0}}, "structure": {"cell": {"a": 10.82, "b": 15.517, "c": 7.337, "beta": 110.8}, "sites": [["Tl", "4e", 0, 0.2517, 0.25], ["As", "4e", 0, 0.9271, 0.25], ["I", "8f", 0.1608, 0.0669, 0.1601], ["I", "8f", 0.1746, 0.1956, 0.7136]], "relaxed_in": "r²SCAN+rVV10", "starting_structure": "a calculated one from the Alexandria database"}, "ground_state": {"method": "r²SCAN+rVV10", "program": "our DFT code", "energy_above_hull_meV_per_atom": 82, "magnetic_order": "none"}, "notes_on_the_results": {"notes": ["The basins leave out 18% of the cell, where the density is under 0.001 electrons per bohr³."]}, "run_times": {"this_property": ["Our DFT code, r²SCAN+rVV10 single point with Bader charges (12 atoms, 80 k-points): 23 s on 16 vCPUs (Intel Xeon)."]}}